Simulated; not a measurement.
{"formula": "V4SnGeC2", "space_group": "P-6m2", "property": "relaxed structure and formation energy", "method": {"name": "r²SCAN", "program": "dft", "known_error": "On magnetic metals in our tests, it missed measured formation enthalpies by 0.08 eV per atom and volumes by 2% on average. Its competing phases and elements may have used any of our builds. Put on one zero, their energies agreed within 0.13 meV per atom in nine of ten, but about one magnetic run in fifty ended in another state."}, "notes": ["A learned potential took the relaxation's first steps, and DFT finished it. No distortion of lower symmetry was looked for, except any that an order of spins or orbitals brings, so the crystal may be unstable against one.", "The values with spin–orbit coupling rest on a further run, with no atom moved and the spins started along c. All the others leave it out.", "The hull is built from a list of measured and predicted phases of these elements, in the same method. Most of those were relaxed by a learned potential and then loosely by DFT, which in a few left the potential's cell as it was.", "In our tests the cohesive energies of 22 transition metals missed by 0.4 eV per atom on average, and a compound carries its elements' errors in proportion.", "The states at the Fermi level are averaged over about 0.1 eV.", "A label such as V1 counts that element's sites, in the structure's order.", "Our list of phases has no other structure of this formula, so none was compared.", "r²SCAN puts grey tin, the reference for Sn, about 0.1 eV per atom too far below white tin, the metal (against the real difference in Mehl et al., arXiv:2010.07168). So a metal's formation energy can be about 0.1 eV too high for each Sn atom, as our fit to measured intermetallics also finds, with a wide scatter. That changes its energy above the hull only where elemental Sn is a competing phase."], "caution": "Some of these results are doubtful; see the notes after them.", "values": {"formation_energy_eV_per_atom": -0.453, "energy_above_hull_meV_per_atom": 57, "cohesive_energy_eV_per_atom": 5.59, "band_gap_eV": 0.0, "states_at_fermi_level_per_eV_per_atom": 0.59, "unenhanced_sommerfeld_coefficient_mJ_per_K2_per_mol_of_atoms": 1.4, "density_g_per_cm3": 6.91, "volume_Å3_per_atom": 12.58, "magnetic_order": "ferromagnetic", "kind_of_order_is_decided_in_this_method": false, "net_moment_μB_per_formula_unit": 0.59, "formation_energy_with_spin_orbit_eV_per_atom": -0.453, "band_gap_with_spin_orbit_eV": 0.0, "states_at_fermi_level_with_spin_orbit_per_eV_per_atom": 0.59, "dimensions_of_bonding": 3, "is_polar": false, "nearest_neighbours_Å": {"V–C": 2.03, "V–Ge": 2.6, "V–Sn": 2.86}, "neighbours": {"V1": "3 C at 2.05 Å, 3 Ge at 2.60 Å and 9 V (3 at 2.72 and 6 at 3.05 Å)", "V2": "3 C at 2.03 Å, 9 V (3 at 2.72 and 6 at 3.05 Å) and 3 Sn at 2.86 Å", "Sn": "6 V at 2.86 Å and 6 Sn at 3.05 Å [anticuboctahedron]", "Ge": "6 V at 2.60 Å and 6 Ge at 3.05 Å", "C": "6 V (3 at 2.03 and 3 at 2.05 Å) [CV₆ octahedron, angles 83 to 97°]"}, "lowest_mixture_of_other_formulas": [{"formula": "V6C5", "space_group": "P3_112", "share_of_atoms": 0.412, "formation_energy_eV_per_atom": -0.662, "structure_is_from": "the Materials Project"}, {"formula": "V3GeC", "space_group": "Cmcm", "share_of_atoms": 0.25, "formation_energy_eV_per_atom": -0.54, "structure_is_from": "the Materials Project"}, {"formula": "V10Ge6C", "space_group": "P-31m", "share_of_atoms": 0.212, "formation_energy_eV_per_atom": -0.481, "structure_is_by_analogy": true}, {"formula": "Sn", "share_of_atoms": 0.125}], "energy_above_that_mixture_meV_per_atom": 57}, "structure": {"cell": {"a": 3.053, "c": 12.47}, "sites": [["V", "2g", 0, 0, 0.3463], ["V", "2h", "1/3", "2/3", 0.1806], ["Sn", "1a", 0, 0, 0], ["Ge", "1d", "1/3", "2/3", 0.5], ["C", "2i", "2/3", "1/3", 0.2618]], "relaxed_in": "r²SCAN", "before_relaxation": {"source": "a calculated one from the Open Quantum Materials Database", "space_group": "P-6m2", "cell": {"a": 3.051, "c": 12.611}, "sites": [["V", "2g", 0, 0, 0.3441], ["V", "2h", "1/3", "2/3", 0.1792], ["Sn", "1a", 0, 0, 0], ["Ge", "1d", "1/3", "2/3", 0.5], ["C", "2i", "2/3", "1/3", 0.2604]]}}, "notes_on_the_results": {"notes": ["Another state ties with parallel spins, which are shown by convention.", "Through its 3 C, each V shares edges with 3 V, and corners with 9 V (V–C–V 96 to 179°). That count leaves out Sn and Ge.", "The formation energy is relative to bcc V, grey Sn, diamond Ge and graphite.", "The magnetic order is undecided, since the lowest states are too close to rank with confidence. DFT often gives a metal weak moments that the real one lacks, so this one's may not be real."]}, "run_times": {"relaxation_and_ground_state": ["The learned potential PET-OMat, first guess at the structure, which DFT may not use (8 atoms): 9 s on 4 vCPUs (AMD EPYC).", "r²SCAN single point, 8 runs: from 7 s (8 atoms, 432 k-points, light settings) to 35 s (8 atoms, 1,024 k-points, spin-polarised) on 4 vCPUs (AMD EPYC), summing to 2.5 min.", "r²SCAN single point, 4 runs (16 atoms, spin-polarised): from 15 s (288 k-points, light settings) to 34 s (512 k-points) on 16 vCPUs, summing to 86 s.", "r²SCAN relaxation, 2 runs (spin-polarised): 13 s (8 atoms, 432 k-points, 6 steps) and 31 s (16 atoms, 512 k-points, 4 steps) on 16 vCPUs (AMD EPYC).", "r²SCAN single point, 2 runs (8 atoms, 432 k-points, spin-polarised, light settings): 1.9 to 2.3 min each on 4 vCPUs (AMD EPYC).", "r²SCAN single point with band energies (8 atoms, 1,024 k-points, bands at 204 k-points, spin-polarised): 20 s on 16 vCPUs (AMD EPYC).", "r²SCAN single point with density of states (8 atoms, 300 k-points, 2,400-point k-mesh for the density of states, spin-polarised): 16 s on 16 vCPUs (Intel Xeon).", "r²SCAN+SOC single point with density of states (8 atoms, 300 k-points, 2,400-point k-mesh for the density of states): 29 s on 16 vCPUs (AMD EPYC).", "Together these used 79 vCPU-minutes."]}}